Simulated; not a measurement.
{"formula": "Ca4Nb2O9", "space_group": "P2_1/c", "property": "point defect", "of": {"defect": "N on O's site", "site": ["O", "4e", 0.479, 0.2133, 0.2175]}, "method": {"name": "HSE06 supercell at one k-point, with the atoms held where r²SCAN left them after a search in PBEsol, and corrected for its size", "program": "VASP 6.6.1, with our DFT code for the band gap and the permittivities, and pydefect 0.10.1 for the correction", "known_error": "Only two deep acceptors' levels were checked, which were 0.06 and 0.13 eV deeper than measured."}, "notes": ["In such a compound of Nb, HSE06's gap may be too wide as well as too narrow, and the levels' depths err with it.", "The remaining notes are on the crystal's structure and ground state.", "In a wide-gap oxide of Ti, V, Nb, Ta, Mo or W, the gap in r²SCAN is typically 0 to 15% below the measured edge of absorption, by our tests."], "caution": "Some of these results are doubtful; see the notes after them.", "values": {"host_band_gap_eV": 4.95, "stable_charges": [3, 2, 1, -1], "further_charges_may_be_stable": true, "transition_levels": [{"charges": "+3/+2", "above_valence_band_eV": 1.67, "below_conduction_band_eV": 3.28}, {"charges": "+2/+1", "above_valence_band_eV": 2.22, "below_conduction_band_eV": 2.73}, {"charges": "+1/-1", "above_valence_band_eV": 2.29, "below_conduction_band_eV": 2.66}]}, "structure": {"cell": {"a": 9.82, "b": 5.522, "c": 17.049, "beta": 123.98}, "sites": [["Ca", "2a", 0, 0, 0], ["Ca", "2d", 0.5, 0, 0.5], ["Ca", "4e", 0.0449, 0.0204, 0.3917], ["Ca", "4e", 0.2865, 0.5022, 0.7705], ["Ca", "4e", 0.3776, 0.0165, 0.0738], ["Nb", "4e", 0.1768, 0.5103, 0.3371], ["Nb", "4e", 0.3301, 0.5082, 0.1621], ["O", "4e", 0.0474, 0.7005, 0.7502], ["O", "4e", 0.1244, 0.616, 0.4246], ["O", "4e", 0.1714, 0.1699, 0.5515], ["O", "4e", 0.1995, 0.7019, 0.6291], ["O", "4e", 0.2232, 0.0926, 0.7342], ["O", "4e", 0.2636, 0.2096, 0.4026], ["O", "4e", 0.3798, 0.6778, 0.3989], ["O", "4e", 0.4435, 0.6183, 0.1066], ["O", "4e", 0.479, 0.2133, 0.2175]], "relaxed_in": "r²SCAN", "starting_structure": "a calculated one from the Materials Project"}, "ground_state": {"method": "r²SCAN", "program": "our DFT code", "energy_above_hull_meV_per_atom": 0, "magnetic_order": "none"}, "notes_on_the_results": {"notes": ["Charges from +3 to −1 were calculated, in a supercell of 120 atoms whose images lie 11.0 Å apart. There, at one mean-value k-point, away from Γ, VASP relaxed 15 defect structures with PBEsol, and then, with r²SCAN, the best at each charge that the defect held. A relaxation stops, often at its first step in the second functional, once it is predicted to gain under 4 meV more in the first or 8 meV in the second, and that gain is counted. One that runs out of steps may have up to 50 meV left. The size correction (after Kumagai and Oba) uses a static permittivity of 21 to 51 by axis. Of three sites it is on the one that is lowest at a charge of −1, by 0.08 and 0.17 eV in PBEsol. Its other charges were started only there, and on another site its levels may differ. Of the nine sites that O has, only three were calculated.", "VASP then ran HSE06 on five of the defect's structures and on the perfect cell, with the atoms held. Those are the states that were stable in r²SCAN or might become so, and the hybrid hasn't tested any other charge. The valence-band top is the perfect cell's highest level, moved by r²SCAN's step from its k-point to the true top, and the gap of 4.9 eV is HSE06's by our DFT code.", "As the Fermi level rises through the gap, the defect's charge goes from +3 to +2, then +1, then −1. (+3/+2) lies 1.67 eV above the valence-band top and 3.28 eV below the conduction-band bottom. (+2/+1) lies 2.22 eV above the valence-band top and 2.73 eV below the conduction-band bottom. (+1/−1) lies 2.29 eV above the valence-band top and 2.66 eV below the conduction-band bottom. It takes more than one electron at once (negative U), and there the charge 0 lies 0.22 eV higher.", "Counting from the valence-band top, the study from r²SCAN's energies, in the same gap, has (+3/+2) at 1.42 eV; (+2/+1) at 2.14 eV; (+1/−1) at 2.17 eV.", "At a charge of −1, it has 2 Nb at 1.98 to 2.04 Å and 1 Ca at 2.41 Å, where O had 2 Nb at 2.03 to 2.17 Å and 1 Ca at 2.33 Å. At a charge of +1, it has 1 O at 1.51 Å and 2 Nb at 2.13 Å, where O had 2 Nb at 2.03 to 2.17 Å and 1 Ca at 2.33 Å (of which 1 Ca is now 2.87 Å away), and lies 0.6 Å off the site. At a charge of +2, with one unpaired electron and 62% of the atoms' spin on one N, it has 1 O at 1.38 Å and 1 Nb at 2.16 Å, where O had 2 Nb at 2.03 to 2.17 Å and 1 Ca at 2.33 Å (of which 1 Ca is now 3.00 Å away and 1 Nb is now 2.32 Å away), and lies 0.7 Å off the site, and one O atom has moved 0.7 Å towards the defect's site. At a charge of +3, it has 2 O at 1.45 to 1.48 Å and 1 Nb at 2.08 Å, where O had 2 Nb at 2.03 to 2.17 Å and 1 Ca at 2.33 Å (of which 1 Ca is now 3.45 Å away and 1 Nb is now 2.49 Å away), and lies 1.0 Å off the site, and one O atom has moved 0.7 Å towards the defect's site.", "No charge more positive than +3 was calculated, though it may reach one, so a level may be missing. Only the nearest neighbours are listed, so longer bonds may be left out."]}, "run_times": {"this_property": ["Our DFT code, r²SCAN single point (60 atoms, 16 k-points): 16 s on 16 vCPUs (AMD EPYC).", "Our DFT code, HSE06 single point with band energies (60 atoms, 8 k-points, bands at 4 k-points): 5.8 min on 32 vCPUs (AMD EPYC).", "Our DFT code, r²SCAN single point with band energies (60 atoms, 30 k-points, bands at 4 k-points): 19 s on 16 vCPUs (AMD EPYC).", "Our DFT code, r²SCAN DFPT Γ-point phonons, permittivity and Born charges with their ground state (60 atoms, 16 k-points, further k-points of its own for the field's response): 6.7 min on 16 vCPUs (AMD EPYC).", "pydefect, finite-size charge corrections, 20 runs: 2 to 4 s each on 4 vCPUs (AMD EPYC), summing to 64 s.", "Its runs, timed or not, include those on the perfect crystal, and the semilocal search for the defect's structures."]}}